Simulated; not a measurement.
{"formula": "Rh2FeGa", "space_group": "P4/mmm", "property": "magnetic ground state among collinear orders", "method": {"name": "r²SCAN", "program": "dft", "known_error": "On metals of V to Ni other than oxides and halides in our tests, it told rightly whether a magnet has a net moment or is an antiferromagnet in 82 of 96, made strong magnets' net moments 14% too large on average, and gave moments to 13 of 22 that have no magnetic order. Its competing phases and elements may have used any of our builds. Put on one zero, their energies agreed within 0.13 meV per atom in nine of ten, but about one magnetic run in fifty ended in another state."}, "notes": ["The moments are spins alone, and a site's is that within a sphere whose radius is about 0.4 of its atom's shortest bond.", "Moments that are too large can reverse the polarisation's sign, as they do in iron.", "r²SCAN puts the magnetic metals Cr, Fe and Co too low in energy beside many of their compounds, so one that has been made can seem unstable, most of all where that element is among its competing phases.", "In our tests r²SCAN made most magnetic metals' net moments too large, a few by over half. A weak moment can be several times too large, and even a large one may not be real."], "caution": "Some of these results are doubtful; see the notes after them.", "values": {"magnetic_order": "ferromagnetic", "kind_of_order_is_decided_in_this_method": true, "net_moment_μB_per_formula_unit": 4.47, "magnetisation_T": 0.97, "site_moments_μB": {"Rh": 0.59, "Fe": 3.41}, "spin_polarisation_at_fermi_level_percent": -43, "list_of_orders": [{"order": "parallel spins", "energy_meV_per_magnetic_atom": 0}, {"order": "spins opposed in none of the Fe–Fe pairs at 3.01 Å and half at 5.93 Å", "energy_meV_per_magnetic_atom": 17.0}, {"order": "spins opposed in none of the Fe–Fe pairs at 3.01 Å and all at 5.93 Å", "energy_meV_per_magnetic_atom": 25}, {"order": "spins opposed in all of the Fe–Fe pairs at 3.01 Å and none at 5.93 Å", "energy_meV_per_magnetic_atom": 116}]}, "structure": {"cell": {"a": 3.011, "c": 5.924}, "sites": [["Rh", "2g", 0, 0, 0.2508], ["Fe", "1c", 0.5, 0.5, 0], ["Ga", "1d", 0.5, 0.5, 0.5]], "relaxed_in": "r²SCAN", "starting_structure": "a calculated one from the Open Quantum Materials Database"}, "ground_state": {"method": "r²SCAN", "program": "dft", "energy_above_hull_meV_per_atom": 40}, "notes_on_the_results": {"notes": ["By their coarse meshes of k-points, the list's energies can be several meV off.", "The polarisation is averaged over about 0.1 eV, and is negative since it favours the minority spin.", "The crystal lies 40 meV per atom above another structure of this formula, one from the Materials Project in space group Fm-3m.", "This is the lowest state found from ten collinear starts. The list's distances and energies, per Fe, are from rougher runs with fewer k-points, on the structure relaxed from parallel spins. With the two compared states relaxed and with the full k-points, the best other state of short period (spins opposed in none of the pairs at 3.01 Å and all at 5.93 Å) lies 13.6 meV per Fe higher. An order that turns over less often, as with two layers up and two down, or unevenly, as with one spin in four, lies closer to parallel spins, at +6.1 meV per Fe with the full k-points, but isn't counted as the best other state. The list leaves out further states, from +132 up."]}}